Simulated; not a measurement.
{"film": "amorphous Ga₂O₃", "defect": "an oxygen vacancy", "method": "Plane-wave PAW DFT in VASP 6.6.1, with the potentials In_d, Ga_d_GW, Zn, O and H, at 450 eV, in a periodic amorphous cell of about 72 metal atoms, made self-consistent at the one k-point (¼, ¼, ¼). Each run begins with a rough one in PBEsol, which in a charged cell gives a BRMIX warning, as it starts from neutral atoms. Every run is a single point at a structure that r²SCAN relaxed in our DFT code, in a cell that a learned potential had quenched. A defect's structure is a minimum from a search about one site. It needn't be the lowest there, nor its charge the stable one. The cell has one defect for about 100 O, and a uniform background cancels any charge. Its O are matched to the perfect film's by the least movement, which also names any vacant site, and a distance from the defect is from the nearest of that site and its H. r²SCAN and LAK are meta-GGAs, and HSE06 is a screened hybrid. A quadrupole coupling, as NMR sees it, is C_Q = eQV_zz/h, where V_zz is the largest principal value in size of the electric field gradient at the nucleus, with the atoms at rest and no spin. η is that tensor's asymmetry, from 0 to 1, and near 1 the sign of C_Q means little. Q is 2.85783 for ²H, −25.58 for ¹⁷O, 772 for ¹¹⁵In, 107 for ⁷¹Ga and 122 for ⁶⁷Zn, in mb (Pyykkö, Mol. Phys. 116, 1328, 2018), the last good to 8%. The cores are frozen, so their polarisation is left out. The atoms described are any H, any hydroxyl's O, the nearest metal to any H on metal and, where electrons are trapped, the nearby metal or pair of metals whose spheres gain most s electrons in r²SCAN. Beside an H, those must also match the metals that hold the electrons in our DFT code. If that leaves no O or no metal, the most changed one is added, which is that within 4 Å whose 1s level the defect moves most, up or down. In, Ga and Zn count as bonded to O within 2.65, 2.35 and 2.5 Å, and to H within 2.45, 2.2 and 2.25, and H to O within 1.3.", "film's_making": "The film is modelled by 8 cubic, periodic and stoichiometric cells of 180 atoms, with no surface and no hydrogen of their own. A learned potential cooled each from a melt, at 10 K/ps from 1,900 to 700 K, at no pressure. r²SCAN relaxed the cells to zero pressure, though a cube keeps a shear stress of about 1 GPa, and aged them: it put a vacancy (neutral, and +2) or a proton at each O, or a hydride beside each metal atom, relaxed, undid that and relaxed again, and kept any form that was over 0.04 eV lower with no O–O or metal–metal bond. A wider search can still find lower ones. A sputtered or ALD film isn't made so, and its structure may differ.", "known_errors": "Against PySCF's r²SCAN with all electrons in 11 small molecules, the gradients at In, Ga and Zn were on average 10 to 12% too small with the usual potentials, and 2 to 4% with semicore ones, which free the next s and p shells. With either they were about 4% too small at O, and 3% too large at H. In four cells of amorphous InGaZnO₄, semicore potentials raised In's by 10%, Ga's by 9% and Zn's by 4%. No value here is corrected for that. In five defects' cells with the usual potentials, a cutoff of 600 eV or four k-points moved an element's in r²SCAN by under 1% on average. No larger cell was tried, and no second code has repeated a film.", "lab_check": "Against seven measured couplings of Zn, Ga and O in crystalline oxides and hydroxides, r²SCAN's median miss was 20%, which misses our bar of 15%, LAK's 20% and HSE06's 18%. r²SCAN's were 20 to 26% too small at three Ga, 43% at the one Zn, and up to 17% too large at three O. With semicore potentials, which we tried afterwards, its median miss was 18%. We found none at In or H, or in a film.", "series": "Quadrupole couplings: oxygen vacancies in amorphous Ga₂O₃", "cell": {"name": "cell 3, site 104", "atoms_with_no_defect": "Ga72 O108", "side_Å": 12.74, "film's_density_g/cm³": 5.26}, "charge": "+2", "metals_about_the_vacant_site_in_the_perfect_film": "Ga3", "atoms_within_4_Å_of_the_defect_or_described_below,_by_their_numbers_in_this_cell,_xyz_in_Å": "the vacant site: 0.00 0.00 0.00; O 118: -1.48 0.69 -0.31; Ga 22: -0.57 -0.61 -1.46; O 85: 0.98 -1.21 -0.65; Ga 7: 1.65 -0.59 0.91; Ga 6: -0.86 1.25 1.30; O 171: 0.61 0.32 2.16; O 80: 0.64 2.40 0.53; O 158: 0.01 1.26 -2.45; O 175: -2.00 -0.24 2.10; Ga 39: 0.52 2.67 -1.33; O 166: -1.29 -2.56 -1.35; O 116: 3.16 0.29 0.34; O 90: -2.24 -0.34 -2.36; O 87: 0.41 -1.09 -3.20; Ga 17: -3.34 0.24 -0.91; O 73: -0.55 -3.09 1.51; Ga 24: -1.42 -1.89 2.61; O 176: 2.36 -2.10 1.70; Ga 16: 1.91 -2.00 -2.43; Ga 61: 3.36 1.04 -1.35; O 178: -1.96 2.63 1.99; O 104: 2.82 -0.20 -2.63; O 120: 2.40 2.61 -1.75; O 130: -3.59 -1.61 -0.45", "about_this_form": ["The film doesn't go back once this defect is undone, so its changes include a lasting rearrangement."], "nuclei": [{"nucleus": "¹⁷O of atom 178", "is": "the most changed O within 4 Å", "neighbours_(and_how_many_O_each_metal_has)": "Ga at 1.89 Å (5 O), Ga at 1.90 Å (4 O), Ga at 1.93 Å (4 O)", "from_the_defect_Å": 3.84, "in_the_perfect_film": "Ga at 1.83 Å (4 O), Ga at 1.91 Å (5 O), Ga at 1.94 Å (5 O)", "moved_from_there_Å": 0.08, "in_the_perfect_film_in_r²SCAN": {"C_Q_MHz": 6.33, "η": 0.23}, "C_Q_MHz": {"r²SCAN": 6.89, "LAK": 6.54, "HSE06": 7.05}, "η": {"r²SCAN": 0.25, "LAK": 0.24, "HSE06": 0.26}}, {"nucleus": "⁷¹Ga of atom 6", "is": "the most changed metal within 4 Å", "neighbours": "O at 1.82, 1.89, 1.95, 2.04 and 2.04 Å; nearest metal Ga at 3.11 Å", "from_the_defect_Å": 2.0, "in_the_perfect_film": "O at 1.88, 1.92, 1.94, 2.01 and 2.01 Å; nearest metal Ga at 2.96 Å", "moved_from_there_Å": 0.37, "in_the_perfect_film_in_r²SCAN": {"C_Q_MHz": -12.5, "η": 0.19}, "C_Q_MHz": {"r²SCAN": -9.5, "LAK": -9.6, "HSE06": -9.9}, "η": {"r²SCAN": 0.95, "LAK": 0.97, "HSE06": 0.97}}], "other_atoms_within_4_Å": {"columns": "the atom (and its neighbours), its distance from the defect in Å, C_Q in MHz in the perfect film in r²SCAN, the same here in r²SCAN, LAK and HSE06, and η here in r²SCAN", "rows": ["O 118 (Ga3) 1.67 3.07 5.41 5.17 5.53 0.21", "Ga 22 (6 O, was 5 O) 1.68 -17.1 -25.8 -26.1 -26.7 0.69", "O 85 (Ga3, was Ga4) 1.69 3.40 5.79 5.46 5.96 0.28", "Ga 7 (4 O, was 5 O) 1.97 -17.0 -8.0 -8.1 -8.5 0.06", "O 171 (Ga3) 2.27 -4.86 6.06 5.78 6.18 0.48", "O 80 (Ga3) 2.54 7.04 6.22 5.88 6.41 0.35", "O 158 (Ga4, was Ga3) 2.76 5.96 -3.53 -3.38 -3.65 0.39", "O 175 (Ga3) 2.91 5.91 6.48 6.10 6.65 0.57", "Ga 39 (4 O) 3.03 24.8 20.3 20.1 20.7 0.51", "O 166 (Ga3) 3.17 5.21 4.89 4.64 5.04 0.70", "O 116 (Ga3) 3.19 5.80 5.58 5.22 5.78 0.45", "O 90 (Ga4) 3.27 3.86 3.44 3.36 3.48 0.64", "O 87 (Ga4) 3.41 2.23 -1.76 -1.70 -1.80 0.66", "Ga 17 (5 O) 3.47 20.9 -20.5 -20.7 -21.2 0.70", "O 73 (Ga3) 3.49 5.79 5.81 5.48 5.98 0.69", "Ga 24 (4 O) 3.53 20.8 23.8 23.8 24.5 0.85", "O 176 (Ga3) 3.58 -3.49 4.38 4.16 4.49 0.27", "Ga 16 (6 O, was 5 O) 3.68 29.8 -24.0 -24.3 -24.7 0.40", "Ga 61 (4 O) 3.77 2.2 2.7 2.7 2.9 0.90", "O 104 (Ga4, was Ga3) 3.86 -3.33 -3.12 -2.94 -3.24 0.29", "O 120 (Ga3) 3.96 7.34 7.42 7.16 7.52 0.31", "O 130 (Ga3) 3.96 4.75 4.17 3.90 4.31 0.53"]}, "run_times": ["r²SCAN ground state, with core levels and field gradients, in VASP, 2 runs (179 to 180 atoms): 475 to 598 s each on 16 vCPUs (AMD EPYC, Intel Xeon).", "LAK ground state, with core levels and field gradients, in VASP (179 atoms): 774 s on 16 vCPUs (AMD EPYC).", "HSE06 ground state, with core levels and field gradients, in VASP (179 atoms): 3,140 s on 16 vCPUs (AMD EPYC)."]}